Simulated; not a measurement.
{"material": "amorphous Al₆₂Si₂₈Zr₁₀ oxide", "nominal_atomic_percent": {"Al": 23.05, "O": 62.83, "Si": 10.41, "Zr": 3.72}, "how_its_cells_were_made": "The learned potential PET-MAD-S 1.6 cooled 6 melts of about 100 atoms (starting temperature 3400 to 4200 K) at 75 to 93 K/ps, with its pressure corrected to DFT's, to 45% of their starting temperature, and then to 300 K in a few ps. VASP, in r²SCAN+rVV10 without spin, then relaxed each glass's atoms and volume at 0 K. Springs kept the hot anions from pairing. So fast a quench leaves more disorder than a real glass has, and the composition may really crystallise or unmix.", "cell": "Number 4 of 6. One cell's values scatter about the glass's.", "atoms_in_the_cell": {"Al": 24, "O": 64, "Si": 10, "Zr": 4}, "structure": {"method": "A learned potential's quench, last relaxed in r²SCAN+rVV10 by our DFT code.", "cubic_cell_side_angstrom": 10.56, "positions_angstrom": {"Al": [[7.58, 4.08, 5.35], [5.71, 1.9, 4.46], [4.36, 4.77, 3.39], [7.91, 9.98, 2.44], [9.94, 0.59, 9.28], [9.92, 5.58, 8.86], [10.15, 3.18, 7.84], [9.72, 8.53, 3.71], [7.42, 3.25, 8.18], [8.58, 8.34, 8.15], [6.78, 4.36, 1.16], [6.94, 8.84, 10.28], [2.31, 7.9, 9.87], [0.99, 1.51, 5.57], [10.15, 8.85, 0.48], [2.04, 6.5, 6.73], [3.19, 5.49, 9.06], [4.27, 7.6, 4.59], [1.45, 3.14, 9.74], [5.34, 7.09, 1.87], [3.97, 2.56, 0.37], [7.07, 9.14, 5.47], [6.11, 1.1, 1.38], [9.5, 6.94, 5.98]], "O": [[0.97, 7.81, 0.47], [8.61, 3.52, 1.07], [10.45, 1.79, 2.05], [6.67, 9.83, 1.21], [2.12, 7.05, 8.38], [5.4, 5.3, 2.04], [2.63, 7.76, 5.51], [8.85, 4.21, 8.54], [5.78, 2.89, 1.11], [4.89, 0.95, 10.55], [0.68, 5.91, 5.74], [8.18, 5.51, 1.97], [9.06, 6.92, 4.09], [0.46, 3.2, 6.28], [2.91, 9.49, 9.85], [9.07, 4.94, 5.9], [3.06, 6.49, 0.14], [8.17, 9.45, 4.07], [3.16, 2.51, 2.0], [6.5, 9.99, 9.07], [5.47, 8.62, 5.16], [9.54, 5.98, 10.46], [5.78, 7.44, 0.19], [6.77, 7.51, 2.8], [6.66, 4.21, 6.89], [5.29, 0.95, 2.97], [0.01, 8.5, 5.41], [9.29, 10.19, 7.9], [6.99, 5.33, 4.32], [4.43, 0.4, 7.92], [0.34, 1.98, 8.83], [0.5, 3.8, 0.57], [4.87, 5.94, 8.55], [3.89, 7.56, 2.8], [8.67, 2.13, 7.35], [4.77, 3.45, 4.46], [0.51, 10.28, 10.37], [4.36, 5.87, 4.84], [9.99, 0.75, 5.58], [0.27, 5.57, 2.11], [2.68, 4.97, 2.85], [8.82, 1.21, 10.43], [2.15, 1.03, 6.76], [9.45, 9.15, 2.04], [7.31, 0.13, 6.23], [8.77, 8.77, 9.98], [3.16, 3.87, 9.88], [7.84, 1.22, 2.17], [0.75, 4.49, 8.61], [6.72, 5.0, 10.08], [7.14, 7.41, 8.79], [4.39, 0.95, 5.27], [2.04, 10.13, 4.51], [1.82, 2.1, 4.12], [2.97, 5.12, 7.19], [7.29, 2.51, 4.75], [10.45, 3.94, 3.91], [6.32, 2.12, 8.81], [1.02, 8.03, 3.29], [8.12, 8.05, 6.4], [2.39, 1.61, 10.3], [4.14, 2.79, 7.05], [9.81, 6.99, 7.81], [2.47, 10.4, 1.71]], "Si": [[3.73, 1.25, 6.75], [9.68, 4.93, 1.1], [8.77, 0.65, 6.62], [5.57, 0.71, 9.02], [6.14, 6.36, 9.47], [2.14, 0.06, 0.14], [9.05, 1.92, 1.29], [10.54, 4.46, 5.37], [1.49, 8.67, 4.74], [7.73, 6.32, 3.32]], "Zr": [[1.96, 6.67, 1.97], [3.2, 0.83, 3.29], [1.24, 3.35, 2.52], [4.69, 4.5, 6.4]]}}, "density": {"method": "The volume that VASP's r²SCAN+rVV10 gave after the learned potential's quench.", "known_error": "It was 4% from the measured density (root mean square) in 45 oxide glasses and dense films.", "g_per_cm3": 3.27}, "thermal_conductivity": {"method": "Calculated by the harmonic theory of Allen and Feldman, in r²SCAN+rVV10 without spin, by our plane-wave PAW DFT code. That relaxed the cell's atoms again at its volume, to 0.003 eV/Å, and found its force constants by perturbation theory, at 500 eV and Γ. They were interpolated to 4×4×4 wavevectors, with the long-ranged forces of the Born charges. A mode's diffusivity sums its couplings to the others by the heat flux, and we gave that sum's delta function a Gaussian's standard deviation of 1.4 meV, which is four spacings of the lower half of the modes. The modes have Bose–Einstein statistics, and the structure is frozen at every temperature. Anharmonicity, the long free paths of sound waves, any electrons' heat and a film's interfaces are left out.", "known_error": "It usually reads low, and it failed its check on films. For about 55 bulk oxide glasses at room temperature, it gave a median 0.8 of the measured value, and 0.65 to 1.1 for eight in ten. About a quarter of those were measured as diffusivities, which we multiplied by our own heat capacities. For 19 oxide and nitride films the median was 0.8 too, but that range was 0.5 to 1.6, and it predicted the changes between one laboratory's films no better than assuming none. In–Zn and In–Ga–Zn oxides read 0.45 to 0.75, and no oxide of Hf or Zr could be checked. Other temperatures are nearly unchecked, and the cold values can be much lower still, as Si₃N₄'s was at 100 K.", "at_300_k_w_per_m_k": 1.13, "along_x_y_and_z_at_300_k_w_per_m_k": [1.16, 1.09, 1.14], "by_temperature_w_per_m_k": {"100 K": 0.455, "150 K": 0.704, "200 K": 0.893, "250 K": 1.03, "300 K": 1.13, "400 K": 1.27, "500 K": 1.35, "600 K": 1.39}}, "dielectric_response": {"method": "Perturbation theory in r²SCAN+rVV10 by our DFT code, on a shifted 2×2×2 mesh, with the ions' part from the harmonic modes at Γ. One soft mode can dominate that part in a cell.", "known_error": "These weren't themselves checked against measurements. In 356 oxide cells both constants were a median 2% above those of a method in VASP, whose static constant erred by about 25% against measured oxides. That one was 1.6 to 1.8 times too high for five of nine films with much La or Zr, and only 0.4 to 0.6 of the four highest measured constants, those of Nb₂O₅, SrTa₂O₆, LaLuO₃ and a bismuth borate.", "electronic_dielectric_constant": 2.88, "static_dielectric_constant": 8.65, "mean_born_charges_e": {"Al": 2.82, "O": -1.85, "Si": 3.27, "Zr": 4.48}}, "run_times": ["r²SCAN+rVV10 relaxation, perturbation theory with a field and Allen–Feldman sums in our DFT code (102 atoms): 377 s on 16 vCPUs (AMD EPYC)."]}